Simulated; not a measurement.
{"formula": "NaYbIrH6", "space_group": "F-43m", "property": "band gap", "method": {"name": "HSE06, without phonons or spin–orbit coupling, but for the values that name the coupling", "program": "dft", "known_error": "In our tests on two compounds of divalent ytterbium, HSE06's gap without spin–orbit coupling was 0.3 and 0.85 eV narrower than the measured one."}, "notes": ["In our tests on eight semiconductors of Ru or Ir, HSE06's gaps were 0.3 eV wider than measured on average, and r²SCAN's were the nearer in six.", "HSE06's band edges were sought on its k-mesh, at points where the ground state's bands lie at or near their edges, and where its own levels pointed to a narrower gap. So a place that symmetry doesn't fix is usually taken from those bands, and is only rough.", "The change that spin–orbit coupling makes to the gap is from HSE06 made self-consistent with it.", "HSE06 puts ytterbium's filled 4f levels too high, so a gap that starts from them is too narrow, and far too narrow with the coupling.", "Coordinates of k are in the reciprocal axes of the conventional cell.", "The remaining notes are on the crystal's structure and ground state.", "r²SCAN binds trivalent Yb too weakly, by about 0.6 eV for each Yb atom beyond its usual error, and divalent YbCl₂ by 0.4, in our tests against measurement.", "r²SCAN puts ytterbium's filled 4f states too high, so the real gap may be much wider than r²SCAN's."], "structure": {"cell": {"a": 7.128}, "sites": [["Na", "4a", 0, 0, 0], ["Yb", "4b", 0.5, 0.5, 0.5], ["Ir", "4c", 0.25, 0.25, 0.25], ["H", "24g", 0.0152, 0.25, 0.25]], "relaxed_in": "r²SCAN", "starting_structure": "a guess, made by putting other elements into another crystal's structure, and relaxing or resizing it with learned potentials"}, "values": {"band_gap_eV": 1.72, "gap_type": "indirect, but nearly direct", "valence_top_at": "near k = (0.69, 0.48, 0.29)", "conduction_bottom_at": "X", "least_direct_gap_eV": 1.73, "least_direct_gap_at": "X", "band_gap_with_spin_orbit_eV": 1.16, "gap_type_with_spin_orbit": "direct, or nearly so", "least_direct_gap_with_spin_orbit_eV": 1.16}, "ground_state": {"method": "r²SCAN", "program": "dft", "energy_above_hull_meV_per_atom": 0, "band_gap_eV": 0.07, "band_gap_with_spin_orbit_eV": 0.0, "magnetic_order": "none"}, "notes_on_the_results": {"notes": ["The remaining notes are on the crystal's structure and ground state.", "Spin–orbit coupling takes the ground state's density of states at the Fermi level from 0.00 to 1.96 per eV per atom."]}, "run_times": {"this_property": ["HSE06 single point with band energies (9 atoms, 6×6×6 k-mesh, bands at 2 k-points): 32 s on 16 vCPUs (AMD EPYC).", "HSE06+SOC single point with band energies (9 atoms, 6×6×6 k-mesh, bands at 2 k-points): 2.2 min on 16 vCPUs (AMD EPYC).", "Together these used 43 vCPU-minutes."]}}